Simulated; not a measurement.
{"material": "amorphous SiO₂/largely crystalline HfO₂ with an oxide layer of 50% Yb and 50% Zr, at 3.6×10¹⁴ cations/cm²", "family": "thinner and thicker dipole layers between amorphous silica and largely crystalline hafnia", "design": {"dopant": "Zr", "codopant": "Yb", "share": 50, "cations": 4}, "added_cations_1e14_per_cm2": {"Yb": 1.81, "Zr": 1.81}, "method": "Learned potentials made this structure. NEP89 quenched the two films, and PET-MAD relaxed them, and then, with every mass set to 25 u, melted the middle of the stack at 5000 K, held it at 3200 K for 4.5 ps, cooled it to 1400 K in 9 ps and then to 100 K, and relaxed it. r²SCAN in VASP at 420 eV (PAW, Γ point, dipole correction) then relaxed it for up to 12 steps, towards 0.12 eV/Å. Atoms tagged 0 stayed where the potentials put them, and those tagged 2 moved as one body. A threshold shift is the vacuum step of a blank, which is the same stack with a layer of HfO₂, less this stack's. The learned potential is poor for open 4f shells, so it melted Lu in place of Yb, and only the DFT relaxation tells the two apart. There Yb is trivalent, with its 4f electrons held in the core, so their levels are left out of the gap. Our DFT code has no PAW file of Eu, Gd or Yb with 4f in the core, so VASP calculated these cells. The undoped ones are our DFT code's. The blank's layer has as many cations as this one. What HSE06 adds to the blank is taken from a blank with eight. No cell was tested for whether bonds still join the silica to the hafnia.", "check_against_measurements": "At this dose the method failed its check. With La, Al and Y, mean shifts from the blank were 0.165 V off, where predicting no shift gives 0.166, though the three came out in the measured order. From the stack with no layer, which wasn't the check's zero, they were 0.05 V off. The measured values were interpolated or scaled from other doses, and the other elements and quantities are unchecked at this one. No measured shift was compared for Yb. No measured shift was compared for Zr.", "limits": "There is no silicon channel, gate metal or fixed charge, and the layer was put at the interface by hand. The potentials have no explicit long-range electrostatics. PET-MAD's energies favour large dipoles more than r²SCAN's do, so it probably exaggerates differences between layers. The slab's free faces can set its gap. The melt's height is fixed by an assumed volume for each oxide, which the added thickness mostly repeats.", "note": "This is one small glass. Its step scatters from glass to glass by 0.6 to 1.2 V, depending on the layer, so only the mean of many is a prediction. A state's shares are of its weight inside VASP's PAW spheres, and another division would give other shares.", "zero_of_the_shifts": "The blank only adds HfO₂ to HfO₂, which should shift nothing, yet its vacuum step lies 0.21 ± 0.05 V from that of the stack with no layer, for an unknown cause. So the zero of these shifts is unsure by about that much, and those from the blank were mostly more negative than the measured ones. This layer's mean shift is negative from the blank and positive from the stack with no layer, so the calculation doesn't show which way it moves a threshold.", "threshold_shift_of_all_cells_V": {"mean": -0.121, "standard_error": 0.069, "cells": 128, "mean_from_the_stack_with_no_layer": 0.092}, "r2SCAN": {"vacuum_step_hafnia_less_silica_eV": -1.99, "slab_gap_eV": 4.001, "highest_filled_state_shares": {"O": 0.87, "Si": 0.01, "Hf": 0.06, "Yb": 0.06, "Zr": 0.0}, "lowest_empty_state_shares": {"O": 0.15, "Si": 0.0, "Hf": 0.85, "Yb": 0.0, "Zr": 0.0}, "threshold_shift_V": 0.378, "largest_force_left_eV_per_angstrom": 0.067, "dopants": {"Yb": {"effective_coordination_number": 4.32, "oxygen_bond_angstrom": 2.141, "share_of_its_oxygens_on_Si": 0.33, "share_of_its_oxygens_on_Hf": 0.67}, "Zr": {"effective_coordination_number": 4.65, "oxygen_bond_angstrom": 2.033, "share_of_its_oxygens_on_Si": 0.75, "share_of_its_oxygens_on_Hf": 0.12}}, "Si_O_Si_bridges": 43, "oxygens_on_one_Si": 10, "O_O_bonds": 0}, "structure_from_the_learned_potentials": {"cell_angstrom": [10.5, 10.5, 28.0], "elements": "O O O O O O Si O O O O Si O Si O O O O O O Si Si O O O Si O O Si Si O O Si O O O Si Si O O O Si O Si O Si O O O O O Si Si Si O O Si Si O Si O Si O Si O O O Si O O O Si O Hf Hf O O Hf O Hf Hf O O Hf O O Hf O O O O O Hf Hf Hf O O O O O O Hf O Hf O O O Hf O Hf O Hf Hf Hf O O Hf O O O O O O Hf O O O O O O O O Hf O O O Hf Hf O O Hf Hf O O O O Yb O Yb O O O Zr O Zr", "tags": "01110010100100101010101110010100001011001011010001100111001001001101110112221122112222222111111122212222122211122111112121111222112112212122211111111111111", "positions_angstrom": [[5.513, 0.102, 5.589], [9.572, 0.512, 9.691], [9.865, 6.435, 12.167], [6.159, 7.452, 10.66], [1.048, 9.253, 6.352], [4.401, 6.578, 8.477], [4.362, 3.61, 9.732], [0.268, 1.223, 5.548], [6.038, 2.018, 13.19], [9.171, 1.807, 7.534], [7.974, 6.078, 5.419], [4.613, 2.341, 12.439], [6.774, 4.021, 6.398], [9.333, 6.546, 8.161], [8.359, 0.528, 11.941], [2.059, 8.61, 8.666], [8.956, 8.762, 10.857], [5.366, 3.629, 8.479], [9.472, 6.528, 9.728], [2.837, 3.448, 9.039], [5.036, 7.723, 9.479], [8.251, 4.642, 6.198], [4.561, 4.953, 10.646], [6.587, 4.608, 12.494], [0.985, 5.252, 13.706], [6.03, 10.327, 8.603], [4.247, 4.987, 6.435], [6.866, 10.46, 9.998], [10.263, 1.562, 8.686], [2.254, 8.769, 10.257], [8.074, 7.434, 7.606], [4.642, 2.486, 6.18], [9.298, 1.867, 5.914], [9.106, 3.44, 5.476], [1.005, 0.754, 13.225], [2.879, 0.58, 6.088], [7.518, 7.947, 14.699], [0.237, 5.028, 12.314], [4.71, 0.629, 8.062], [7.489, 8.835, 5.493], [3.586, 1.145, 12.769], [4.408, 0.924, 6.472], [1.028, 7.902, 10.886], [2.106, 0.897, 12.09], [7.22, 0.104, 7.549], [5.038, 5.036, 12.221], [5.75, 8.758, 8.366], [9.016, 5.047, 7.587], [2.831, 7.26, 6.532], [1.86, 2.257, 11.228], [2.163, 10.203, 10.98], [1.318, 0.357, 6.468], [1.547, 7.996, 7.258], [1.55, 3.381, 10.13], [7.257, 2.175, 17.028], [1.158, 4.722, 10.987], [7.268, 7.373, 6.173], [4.265, 6.544, 6.855], [5.924, 9.254, 12.701], [5.257, 3.793, 6.867], [1.049, 0.831, 8.005], [6.026, 7.683, 12.304], [5.643, 7.14, 6.213], [7.098, 10.354, 5.937], [4.752, 2.415, 10.789], [3.806, 8.293, 10.405], [0.276, 7.023, 7.541], [8.424, 10.277, 10.538], [4.862, 6.58, 12.714], [0.221, 2.96, 9.318], [8.124, 0.929, 5.276], [9.962, 7.484, 10.93], [3.991, 4.712, 17.092], [0.366, 1.866, 22.294], [0.366, 7.121, 22.292], [5.619, 3.019, 22.715], [8.996, 4.14, 15.193], [5.636, 3.382, 17.548], [9.12, 8.27, 22.717], [9.117, 9.706, 21.188], [0.254, 0.875, 18.475], [1.861, 3.068, 15.288], [2.111, 8.268, 22.718], [7.366, 7.122, 22.297], [7.366, 0.616, 20.707], [3.865, 0.616, 20.705], [2.116, 4.455, 21.195], [5.616, 8.27, 22.724], [9.116, 5.828, 22.665], [4.063, 2.206, 17.011], [5.54, 9.968, 18.988], [2.081, 7.27, 18.964], [5.416, 8.72, 17.205], [2.117, 8.667, 17.512], [7.348, 0.755, 18.582], [7.259, 4.725, 17.155], [7.37, 3.343, 20.901], [3.866, 5.868, 20.71], [0.369, 5.859, 20.712], [6.128, 7.959, 15.527], [0.368, 3.333, 20.903], [3.866, 7.118, 22.296], [5.613, 0.578, 22.662], [2.115, 9.703, 21.187], [5.629, 1.977, 18.982], [0.366, 8.583, 20.894], [2.119, 5.826, 22.667], [5.618, 4.459, 21.191], [5.786, 7.213, 18.5], [3.843, 0.855, 18.564], [7.329, 7.236, 13.245], [5.616, 9.707, 21.193], [9.12, 4.457, 21.194], [7.393, 5.996, 18.663], [3.712, 7.472, 17.051], [9.137, 4.71, 19.03], [2.346, 3.431, 17.063], [9.029, 7.223, 18.462], [2.114, 3.015, 22.723], [7.372, 9.668, 17.213], [3.866, 3.341, 20.906], [2.003, 1.959, 18.478], [2.14, 4.758, 18.977], [3.852, 6.082, 18.567], [9.683, 3.757, 12.567], [9.115, 0.576, 22.661], [3.867, 8.59, 20.908], [0.366, 0.609, 20.709], [5.591, 4.736, 19.115], [0.352, 4.658, 17.08], [7.365, 5.869, 20.713], [3.757, 9.97, 17.047], [9.215, 8.74, 17.16], [9.116, 3.018, 22.72], [5.614, 5.828, 22.665], [9.167, 9.939, 18.977], [7.366, 1.872, 22.29], [0.437, 6.024, 18.6], [7.365, 8.59, 20.906], [2.115, 0.574, 22.659], [3.865, 1.868, 22.291], [8.982, 3.382, 17.29], [2.105, 9.99, 19.06], [8.429, 1.743, 14.219], [8.115, 9.46, 14.614], [10.31, 1.946, 16.695], [10.36, 5.839, 15.319], [8.702, 7.267, 15.629], [0.171, 2.162, 14.491], [9.051, 1.992, 18.863], [0.589, 7.32, 16.868], [0.407, 9.86, 17.031], [7.163, 0.266, 13.41], [4.166, 3.843, 12.941], [7.932, 3.519, 13.528]]}, "structure_after_r2SCAN": {"cell_angstrom": [10.5, 10.5, 28.0], "elements": "O O O O O O Si O O O O Si O Si O O O O O O Si Si O O O Si O O Si Si O O Si O O O Si Si O O O Si O Si O Si O O O O O Si Si Si O O Si Si O Si O Si O Si O O O Si O O O Si O Hf Hf O O Hf O Hf Hf O O Hf O O Hf O O O O O Hf Hf Hf O O O O O O Hf O Hf O O O Hf O Hf O Hf Hf Hf O O Hf O O O O O O Hf O O O O O O O O Hf O O O Hf Hf O O Hf Hf O O O O Yb O Yb O O O Zr O Zr", "tags": "01110010100100101010101110010100001011001011010001100111001001001101110112221122112222222111111122212222122211122111112121111222112112212122211111111111111", "positions_angstrom": [[5.513, 0.102, 5.589], [9.56, 0.538, 9.716], [9.825, 6.408, 12.156], [6.142, 7.408, 10.63], [1.048, 9.253, 6.352], [4.401, 6.578, 8.477], [4.352, 3.599, 9.716], [0.268, 1.223, 5.548], [6.015, 1.979, 13.132], [9.171, 1.807, 7.534], [7.974, 6.078, 5.419], [4.579, 2.317, 12.405], [6.774, 4.021, 6.398], [9.333, 6.546, 8.161], [8.331, 0.467, 11.983], [2.059, 8.61, 8.666], [8.945, 8.752, 10.842], [5.366, 3.629, 8.479], [9.483, 6.524, 9.725], [2.837, 3.448, 9.039], [5.026, 7.721, 9.463], [8.251, 4.642, 6.198], [4.508, 4.936, 10.635], [6.54, 4.596, 12.442], [0.899, 5.266, 13.731], [6.03, 10.327, 8.603], [4.247, 4.987, 6.435], [6.863, 10.475, 9.999], [10.263, 1.562, 8.686], [2.251, 8.752, 10.252], [8.074, 7.434, 7.606], [4.642, 2.486, 6.18], [9.298, 1.867, 5.914], [9.106, 3.44, 5.476], [0.994, 0.606, 13.166], [2.879, 0.58, 6.088], [7.269, 7.843, 14.686], [0.21, 5.003, 12.316], [4.71, 0.629, 8.062], [7.489, 8.835, 5.493], [3.562, 1.122, 12.763], [4.408, 0.924, 6.472], [1.017, 7.913, 10.909], [2.1, 0.862, 12.051], [7.22, 0.104, 7.549], [4.983, 5.019, 12.201], [5.75, 8.758, 8.366], [9.016, 5.047, 7.587], [2.831, 7.26, 6.532], [1.84, 2.248, 11.238], [2.2, 10.213, 10.912], [1.318, 0.357, 6.468], [1.547, 7.996, 7.258], [1.55, 3.378, 10.134], [6.914, 1.978, 16.934], [1.162, 4.713, 11.008], [7.268, 7.373, 6.173], [4.265, 6.544, 6.855], [5.847, 9.228, 12.653], [5.257, 3.793, 6.867], [1.049, 0.831, 8.005], [5.94, 7.654, 12.251], [5.643, 7.14, 6.213], [7.098, 10.354, 5.937], [4.735, 2.394, 10.766], [3.799, 8.265, 10.408], [0.276, 7.023, 7.541], [8.416, 10.271, 10.544], [4.773, 6.561, 12.678], [0.221, 2.958, 9.324], [8.124, 0.929, 5.276], [9.95, 7.476, 10.935], [3.615, 4.517, 17.032], [0.008, 1.661, 22.184], [0.009, 6.916, 22.182], [5.262, 2.814, 22.605], [8.694, 4.072, 15.124], [5.275, 3.181, 17.457], [8.763, 8.066, 22.607], [8.76, 9.501, 21.078], [-0.08, 0.694, 18.404], [1.592, 2.992, 15.209], [1.754, 8.063, 22.608], [7.008, 6.917, 22.187], [7.008, 0.412, 20.597], [3.508, 0.412, 20.595], [1.759, 4.25, 21.085], [5.259, 8.065, 22.614], [8.759, 5.623, 22.555], [3.685, 2.024, 16.962], [5.172, 9.758, 18.903], [1.732, 7.068, 18.868], [5.07, 8.529, 17.127], [1.778, 8.479, 17.431], [6.993, 0.574, 18.49], [6.905, 4.514, 17.067], [7.012, 3.138, 20.79], [3.509, 5.663, 20.6], [0.012, 5.654, 20.602], [5.827, 7.862, 15.424], [0.01, 3.129, 20.793], [3.508, 6.914, 22.186], [5.256, 0.374, 22.552], [1.758, 9.499, 21.077], [5.285, 1.768, 18.874], [0.009, 8.378, 20.784], [1.762, 5.621, 22.556], [5.26, 4.254, 21.081], [5.457, 6.996, 18.375], [3.491, 0.654, 18.472], [7.224, 7.198, 13.2], [5.258, 9.502, 21.083], [8.763, 4.252, 21.084], [7.05, 5.787, 18.562], [3.378, 7.292, 17.002], [8.779, 4.493, 18.922], [1.966, 3.246, 17.031], [8.678, 7.017, 18.382], [1.757, 2.811, 22.613], [7.021, 9.472, 17.188], [3.509, 3.137, 20.796], [1.667, 1.752, 18.441], [1.778, 4.562, 18.899], [3.508, 5.886, 18.475], [9.657, 3.718, 12.54], [8.758, 0.371, 22.551], [3.51, 8.385, 20.798], [0.008, 0.404, 20.599], [5.245, 4.526, 19.018], [0.016, 4.521, 17.004], [7.008, 5.664, 20.603], [3.416, 9.78, 16.965], [8.881, 8.574, 17.108], [8.759, 2.813, 22.61], [5.257, 5.623, 22.555], [8.835, 9.746, 18.899], [7.009, 1.668, 22.18], [0.078, 5.856, 18.517], [7.008, 8.385, 20.796], [1.758, 0.369, 22.549], [3.508, 1.664, 22.181], [8.638, 3.199, 17.184], [1.762, 9.783, 18.972], [8.342, 1.651, 14.231], [7.937, 9.344, 14.695], [10.101, 1.853, 16.666], [10.092, 5.72, 15.251], [8.368, 7.081, 15.633], [0.036, 1.912, 14.444], [8.697, 1.788, 18.734], [0.235, 7.18, 16.812], [0.064, 9.706, 16.961], [7.085, 0.198, 13.423], [4.138, 3.81, 12.933], [7.852, 3.423, 13.402]]}, "run_times": ["melt and quench of 2 cells with the learned potential PET-MAD, 64 runs (155 atoms): 2,494 to 3,785 s each on 4 vCPUs (AMD EPYC, Intel Xeon).", "r²SCAN relaxation in VASP, 128 runs (155 atoms): 905 to 5,719 s each on 16 vCPUs (AMD EPYC, Intel Xeon).", "HSE06 single point in VASP, 4 runs (155 atoms): 1,157 to 1,692 s each on 16 vCPUs (AMD EPYC, Intel Xeon)."]}